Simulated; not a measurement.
{"formula": "MoFeNi6", "space_group": "P4/mmm", "property": "electric field gradients and quadrupole couplings", "method": {"name": "r²SCAN", "program": "our DFT code", "known_error": "In our tests on 74 crystals, none a known magnet or with a U, 83 quadrupole couplings lay typically 10% from the measured ones, but small ones can be far off, and in four salts with nearly degenerate d orbitals Fe's Mössbauer splittings were mostly 1.6 to 3 times too large."}, "notes": ["The gradients are for atoms at rest. Vzz is the tensor's principal value of largest size. A coupling is the size of eQVzz/h, for the isotope's tabulated quadrupole moment Q (Stone, IAEA, INDC(NDS)-0833, 2021). A site's number counts its element's sites in the structure's order.", "The gradients are those of the magnetic state, whose order, uneven filling of the orbitals or slight distortion can give a site a gradient or an asymmetry that the structure's symmetry forbids. Where it makes a site's atoms differ, the largest is given. An NQR line leaves out the hyperfine field of that order, which would split it.", "The remaining notes are on the crystal's structure and ground state.", "r²SCAN puts the magnetic metals Cr, Fe and Co too low in energy beside many of their compounds, so one that has been made can seem unstable, most of all where that element is among its competing phases.", "r²SCAN can give a metal moments that are too large, or that the real one lacks, and can choose the wrong order."], "caution": "Some of these results are doubtful; see the notes after them.", "structure": {"cell": {"a": 3.555, "c": 7.121}, "sites": [["Mo", "1a", 0, 0, 0], ["Fe", "1b", 0, 0, 0.5], ["Ni", "1c", 0.5, 0.5, 0], ["Ni", "1d", 0.5, 0.5, 0.5], ["Ni", "4i", 0, 0.5, 0.2537]], "relaxed_in": "r²SCAN", "starting_structure": "a calculated one from the Alexandria database"}, "values": {"sites": {"Mo": {"Vzz_1e21_V_per_m2": 2.62, "asymmetry": 0.0, "Vzz_axis": "along c", "isotope": "95Mo", "quadrupole_coupling_size_MHz": 1.39, "highest_NQR_line_MHz": 0.418}, "Fe": {"Vzz_1e21_V_per_m2": -0.45, "asymmetry": 0.0}, "Ni1": {"Vzz_1e21_V_per_m2": -1.45, "asymmetry": 0.0, "isotope": "61Ni", "quadrupole_coupling_size_MHz": 5.67, "highest_NQR_line_MHz": 2.83}, "Ni2": {"Vzz_1e21_V_per_m2": -1.28, "asymmetry": 0.0, "isotope": "61Ni", "quadrupole_coupling_size_MHz": 5.01, "highest_NQR_line_MHz": 2.51}, "Ni3": {"Vzz_1e21_V_per_m2": -1.52, "asymmetry": 0.05, "isotope": "61Ni", "quadrupole_coupling_size_MHz": 5.96, "highest_NQR_line_MHz": 2.98}}}, "ground_state": {"method": "r²SCAN", "program": "our DFT code", "energy_above_hull_meV_per_atom": 74, "magnetic_order": "ferromagnetic"}, "notes_on_the_results": {"notes": ["By Löwdin's projections, Mo's d orbitals hold 5.48 electrons, and dxy + dx²−y² − (dxz + dyz)/2 − dz² is +0.07, with z along the axis of Vzz. These counts move charge from anions to cations, so they compare only between sites with like neighbours, and to about 0.03 electron. A positive imbalance makes Vzz more positive, but uneven p orbitals, which aren't counted, often outweigh it.", "The gradient at Ni1, Ni2 and Ni3 is less sure than the known error says. In our repeats of gradients over 0.3 × 10²¹ V/m² that passed our other checks, our DFT code's and VASP's sizes differed by over a quarter at 17 of 48 sites of Ni and 12 of 44 of Ir, against 4% of all others.", "At Fe, Ni1, Ni2 and Ni3, a coarser mesh of k-points may change the gradient by up to a quarter, or by 0.04 × 10²¹ V/m² where it is small."]}, "run_times": {"this_property": ["Our DFT code, r²SCAN single point with electric field gradients, 2 runs (8 atoms, spin-polarised): 43 s (1,944 k-points) and 55 s (4,096 k-points) on 16 vCPUs (AMD EPYC).", "Our DFT code, r²SCAN single point (8 atoms, 968 k-points, spin-polarised): 3.0 min on 4 vCPUs (Intel Xeon).", "Together these used 38 vCPU-minutes."]}}